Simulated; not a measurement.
{"material": "amorphous Zr₉₀Al₁₀ oxide", "nominal_atomic_percent": {"Al": 3.39, "O": 66.1, "Zr": 30.51}, "how_its_cells_were_made": "The learned potential PET-MAD-S 1.6 cooled 6 melts of about 100 atoms (starting temperature 3500 to 4000 K) at 81 to 260 K/ps, with its pressure corrected to DFT's, to 45% of their starting temperature, and then to 300 K in a few ps. VASP, in r²SCAN+rVV10 without spin, then relaxed each glass's atoms and volume at 0 K. Springs kept the hot anions from pairing. So fast a quench leaves more disorder than a real glass has, and the composition may really crystallise or unmix.", "cell": "Number 3 of 6. One cell's values scatter about the glass's.", "atoms_in_the_cell": {"Al": 4, "O": 66, "Zr": 30}, "structure": {"method": "A learned potential's quench, last relaxed in r²SCAN+rVV10 by our DFT code.", "cubic_cell_side_angstrom": 10.893, "positions_angstrom": {"Al": [[6.0, 2.98, 3.94], [6.95, 2.08, 0.99], [0.83, 2.27, 1.5], [3.09, 0.2, 8.31]], "O": [[7.98, 7.93, 6.38], [7.08, 9.19, 3.01], [9.02, 3.58, 4.76], [3.08, 3.56, 5.8], [1.16, 7.94, 4.85], [9.6, 3.62, 9.59], [3.37, 0.15, 10.06], [5.3, 7.08, 5.14], [2.28, 5.14, 9.44], [3.82, 0.42, 1.7], [8.72, 5.43, 1.71], [4.99, 4.45, 7.61], [9.56, 9.17, 0.15], [0.11, 5.15, 4.01], [10.81, 6.17, 6.78], [4.71, 10.55, 7.87], [8.13, 1.02, 0.02], [10.4, 2.15, 2.77], [4.57, 3.77, 0.8], [1.29, 7.85, 8.63], [7.01, 1.88, 5.01], [2.18, 6.12, 1.38], [9.81, 8.78, 7.97], [8.61, 4.9, 6.98], [2.98, 5.95, 3.91], [6.82, 0.72, 2.17], [6.29, 4.31, 5.19], [4.85, 1.5, 4.03], [3.75, 8.01, 10.18], [3.91, 2.84, 9.34], [7.22, 7.37, 1.0], [2.22, 8.79, 2.5], [1.65, 2.63, 10.74], [2.62, 0.47, 5.21], [2.95, 5.86, 6.82], [7.24, 3.57, 10.84], [6.88, 2.45, 8.32], [1.33, 8.95, 0.03], [10.58, 7.6, 2.11], [0.55, 2.32, 5.32], [4.62, 9.46, 4.09], [6.97, 3.33, 2.44], [0.01, 6.21, 10.45], [5.76, 5.69, 10.33], [5.79, 7.9, 8.26], [7.85, 0.05, 8.21], [9.39, 2.37, 7.11], [2.37, 2.84, 2.39], [10.5, 0.74, 9.04], [0.77, 3.6, 7.78], [1.53, 10.37, 7.97], [0.05, 3.93, 1.23], [8.4, 10.71, 4.7], [6.44, 10.05, 6.01], [6.48, 9.72, 10.46], [1.09, 0.5, 1.16], [4.4, 3.85, 3.74], [5.62, 1.63, 10.68], [8.32, 6.87, 9.54], [4.84, 8.53, 1.4], [9.43, 10.61, 2.36], [0.67, 10.38, 3.74], [2.56, 1.73, 7.63], [10.39, 10.82, 6.2], [3.16, 8.71, 6.31], [5.32, 5.92, 2.41]], "Zr": [[5.79, 7.73, 10.25], [2.91, 3.8, 7.85], [10.47, 4.2, 6.12], [8.84, 1.9, 9.16], [5.6, 7.9, 3.09], [1.66, 7.3, 6.76], [6.76, 5.13, 1.2], [3.27, 9.67, 0.81], [9.68, 4.07, 2.9], [9.28, 7.08, 0.45], [5.63, 3.77, 9.48], [6.34, 0.03, 4.14], [0.47, 4.2, 10.12], [3.54, 4.8, 2.18], [7.54, 3.21, 6.4], [10.12, 0.72, 4.25], [2.05, 6.95, 10.3], [6.1, 0.3, 9.16], [4.44, 5.21, 5.42], [7.85, 10.1, 1.24], [2.96, 2.21, 4.35], [0.17, 9.61, 9.26], [8.52, 9.89, 6.58], [1.19, 6.76, 3.2], [8.96, 6.82, 7.65], [2.53, 9.57, 4.47], [5.2, 8.62, 6.56], [0.58, 1.34, 7.19], [3.53, 1.91, 0.38], [0.24, 9.69, 1.8]]}}, "density": {"method": "The volume that VASP's r²SCAN+rVV10 gave after the learned potential's quench.", "known_error": "It was 4% from the measured density (root mean square) in 45 oxide glasses and dense films.", "g_per_cm3": 5.01}, "thermal_conductivity": {"method": "Calculated by the harmonic theory of Allen and Feldman, in r²SCAN+rVV10 without spin, by our plane-wave PAW DFT code. That relaxed the cell's atoms again at its volume, to 0.003 eV/Å, and found its force constants by perturbation theory, at 500 eV and Γ. They were interpolated to 4×4×4 wavevectors, with the long-ranged forces of the Born charges. A mode's diffusivity sums its couplings to the others by the heat flux, and we gave that sum's delta function a Gaussian's standard deviation of 1.2 meV, which is four spacings of the lower half of the modes. The modes have Bose–Einstein statistics, and the structure is frozen at every temperature. Anharmonicity, the long free paths of sound waves, any electrons' heat and a film's interfaces are left out.", "known_error": "It usually reads low, and it failed its check on films. For about 55 bulk oxide glasses at room temperature, it gave a median 0.8 of the measured value, and 0.65 to 1.1 for eight in ten. About a quarter of those were measured as diffusivities, which we multiplied by our own heat capacities. For 19 oxide and nitride films the median was 0.8 too, but that range was 0.5 to 1.6, and it predicted the changes between one laboratory's films no better than assuming none. In–Zn and In–Ga–Zn oxides read 0.45 to 0.75, and no oxide of Hf or Zr could be checked. Other temperatures are nearly unchecked, and the cold values can be much lower still, as Si₃N₄'s was at 100 K.", "cautions": ["Some of these results are doubtful; see the notes after them."], "at_300_k_w_per_m_k": 0.983, "along_x_y_and_z_at_300_k_w_per_m_k": [0.949, 1.06, 0.935], "by_temperature_w_per_m_k": {"100 K": 0.483, "150 K": 0.678, "200 K": 0.816, "250 K": 0.914, "300 K": 0.983, "400 K": 1.07, "500 K": 1.12, "600 K": 1.15}, "notes_on_the_results": {"cautions": ["In this cell, some interpolated modes away from Γ are imaginary, and are left out."]}}, "dielectric_response": {"method": "Perturbation theory in r²SCAN+rVV10 by our DFT code, on a shifted 2×2×2 mesh, with the ions' part from the harmonic modes at Γ. One soft mode can dominate that part in a cell.", "known_error": "These weren't themselves checked against measurements. In 356 oxide cells both constants were a median 2% above those of a method in VASP, whose static constant erred by about 25% against measured oxides. That one was 1.6 to 1.8 times too high for five of nine films with much La or Zr, and only 0.4 to 0.6 of the four highest measured constants, those of Nb₂O₅, SrTa₂O₆, LaLuO₃ and a bismuth borate.", "electronic_dielectric_constant": 4.34, "static_dielectric_constant": 19.2, "mean_born_charges_e": {"Al": 2.93, "O": -2.5, "Zr": 5.11}}, "notes_on_the_results": {"remarks": ["2 of the 6 melts showed Bragg peaks at first, and ended amorphous only when cooled again, faster."]}, "run_times": ["r²SCAN+rVV10 relaxation, perturbation theory with a field and Allen–Feldman sums in our DFT code (100 atoms): 507 s on 16 vCPUs (AMD EPYC)."]}